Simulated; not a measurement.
{"property": "capture of carriers at a defect's level", "host": "wurtzite GaN", "formula": "GaN", "space_group": "P6_3mc", "defect": "Mg on a site of Ga next to Mg on a site of Ga", "symbol": "Mg_Ga–Mg_Ga", "level": "(-1/-2)", "series": ["Capture at the levels of Mg_Ga–Mg_Ga in wurtzite GaN", "Capture at the (-1/-2) level of Mg_Ga in wurtzite GaN, alone and with a neighbouring defect"], "method": "Every value is calculated by DFT, and not measured, in our plane-wave PAW DFT code. Each is under its method's name: the screened hybrid HSE06; DD-r²SCAN, which is r²SCAN with a share of 1/ε∞ = 0.184 of unscreened exact exchange; the middle-range hybrid HISS; or plain r²SCAN, whose gap is too narrow. The cell has 156 sites, on r²SCAN's lattice, with one mean-value k-point and smooth cutoffs centred on 480 eV (HSE06 and HISS) and 510 eV (DD-r²SCAN and r²SCAN). Each charge's start came from a search of many sites, shapes and spins in r²SCAN and HSE06, on an earlier build. HSE06 relaxed those starts. To find two states that a downhill path joins, one charge's structure is then given the other charge and relaxed. Each method relaxed both states at those spins, and followed each along the line through the minima, with closed shells kept unpolarised. Lower electronic states were searched for at both minima's structures, and not at the other points. The points take a looser SCF tolerance than the default, which moved a test's energy by under 0.2 meV. Where the carrier leaves its orbital on the defect, the difference of the two curves is extended as a straight line. Levels have Kumagai and Oba's correction (Phys. Rev. B 89, 195205), and count from that method's own band edges. The ions beyond the cell are added, as a second vibration that a point charge displaces, to the relaxation energies, Huang–Rhys factors, light, barriers and cross-sections. Cross-sections follow Alkauskas, Yan and Van de Walle (Phys. Rev. B 90, 075202), on each method's anharmonic curves. All take HSE06's electron–phonon coupling with the bands within 26 meV of the edge, uncorrected for the cell's charge, and a point charge's Sommerfeld factor at HSE06's harmonic mean mass. That analysis is by our own code. There is no spin–orbit coupling, dispersion term, vibrational entropy or narrowing of the gap by vibrations.", "lab_check": {"result": "This kind missed most of the marks that were set before it was compared with measurements. Only its levels passed. The figures are HSE06's, mostly for Si, Ge and GaN, and no gate oxide or silicon nitride was checked.", "levels": "Passed in HSE06 and DD-r²SCAN, and missed in the other two. 55 of 57 were found, and missed by 0.13 eV on average (10% of the gap), and by up to 0.67. DD-r²SCAN's missed by 0.13, HISS's by 0.18 and r²SCAN's by 0.28. Differences within a host missed by 0.14 eV, which is 90% of their mean size, though those over 0.2 eV had the right sign in 93% of pairs. The only three in oxides (Ga₂O₃ and ZnO) were all about 0.4 eV too shallow (34 to 71% of their depth). HSE06's gaps of GaN and AlN are 8% too narrow, and the other hybrids' 5 to 16% too wide. Oxides' gaps may be further off.", "relaxation_energies": "Missed. 20 were too large by 0.17 eV on average (53% of the measured mean), as an offset and not a factor, and the other hybrids' were larger still. In GaN about 0.07 eV of that comes from how the measured ones are defined. Changes within a host were good to 28%, and those over 0.1 eV had the right sign in 96% of pairs. Ten phonon energies were 37% too low, largely as they leave out the ions beyond the cell.", "light": "Missed. All 16 energies were too low, by 0.45 eV on average (17%; DD-r²SCAN's missed by 12% and HISS's by 11%) and by up to 1.3 in ZnO, though changes over 0.2 eV within a host all had the right sign. Ten widths in GaN were within 11% on average, but their order was unreliable.", "cross_sections": "Missed badly. 30 of 44 got a value. The 16 that release under three times their relaxation energy were off by a median factor of 10, and by up to 10⁵. The other 14 were off by a median factor of about 6,000, and by up to 10¹⁰ or more, nearly all too low, as were all 7 at attractive centres.", "barriers": "Missed. The cross-sections' own had a value for only 11, which missed by 0.02 eV on average, or as much as their size. Of the 16 classical barriers on the curves, 8 were under 0.1 eV, and the rest were 0.12 to 2.3 eV. So a high barrier or a small cross-section here doesn't show that the real capture is slow."}, "known_error": "A random sample, of 69 levels of 25 defects, was repeated in HSE06 in a cell about twice as large, at one k-point. In gaps over 2 eV the levels moved by 0.3% of the gap on average, the relaxation energies by 1.5% of their mean and the barriers by 5% of theirs. In narrower gaps those were 1.3%, 7% and 27%, the last mostly in a few cases. Cross-sections typically moved under twofold, but at worst by over 10⁵ (in Ge). By the later, fuller set of those repeats, about one in nine distances between the minima, and one in seven Huang–Rhys factors, moved by 10% or more. Searching 26 crossings in all coordinates changed their barriers by about 20% of their mean, and lowered 5 by over 0.1 eV. In a small cell, VASP's HSE06 repeated 172 sums of the two relaxation energies to 0.3% of their mean in the wider gaps, and to 0.5% in the narrower. In one more it ended in another electronic state, and was 55% higher. A barrier that rests on an extended curve is rough. Searching 61 defects again, with three times the random moves, found a lower state at 7 of their 183 stable charges (4%).", "definitions": "Q is the mass-weighted distance along the straight line from the higher charge's minimum (x = 0) to the lower's (x = 1). A charge's relaxation energy is its energy at the other's structure above its own minimum. Its phonon energy is from the cell's curvature along Q about that minimum, and its Huang–Rhys factor counts the phonons in its relaxation. A barrier on the curves is the least classical energy at which the two states meet, with the carrier at its band's edge. Tunnelling or a crossing off the line can make a real activation energy far lower, and a repulsive centre's field adds to it. Marcus's is (released − λ)²/4λ, for the mean relaxation energy λ, where the two are within twofold. A capture is inverted if it releases more than the final charge's relaxation energy. Light's energies are vertical ones, between the level and that band's edge. They're given where they lie in the gap and both charges keep the carrier on the defect, and don't show that it glows. A width is at half height, for a Gaussian. It takes one vibration along the line for all those in the cell, and so is narrower than they would give wherever soft and stiff ones both take part. A cross-section is for direct capture by many phonons alone, into one final structure, and is the coefficient over √(3kT/m), with the density-of-states mass. It leaves out capture through excited or hydrogen-like states, other vibrations, Auger capture and light, so a real one can be far larger. The carrier is taken to be in its band, though many oxides trap holes by themselves. A host's atom between the sites, with an empty site beside it, has sometimes just swung aside by about 1 Å, with its bonds whole. A small v is a vacancy.", "notes_with_values_in_HSE06_unless_they_name_another_method": ["Some of these results are doubtful; see the notes after them."], "band_gap_eV": {"HSE06": 3.21, "DD-r²SCAN": 3.69, "HISS": 4.06, "r²SCAN": 2.36}, "level_above_valence_band_eV": {"HSE06": 0.89, "DD-r²SCAN": 1.16, "HISS": 1.28, "r²SCAN": 0.51}, "distance_between_the_minima_u½Å": {"HSE06": 1.54, "DD-r²SCAN": 1.61, "HISS": 1.72, "r²SCAN": 0.72}, "longest_move_of_an_atom_Å": {"HSE06": 0.1, "DD-r²SCAN": 0.1, "HISS": 0.12, "r²SCAN": 0.04}, "part_of_each_relaxation_energy_from_ions_beyond_the_cell_eV": 0.14, "states": [{"charge": -1, "net_spin_μB": 1, "structure_in_HSE06": "One Mg lies on a 4-fold site of Ga, with 4 N at 2.00 to 2.14 Å. One Mg lies on a 4-fold site of Ga, with 4 N at 2.01 to 2.10 Å. Those two atoms are 3.21 Å apart.", "relaxation_is_a_rough_one_from_an_extended_curve_in": "HSE06, DD-r²SCAN and r²SCAN", "relaxation_energy_eV": {"HSE06": 0.46, "DD-r²SCAN": 0.54, "HISS": 0.7, "r²SCAN": 0.19}, "phonon_energy_meV": {"HSE06": 36, "DD-r²SCAN": 37, "HISS": 39, "r²SCAN": 26}, "Huang_Rhys_factor": {"HSE06": 10.0, "DD-r²SCAN": 12.0, "HISS": 16.0, "r²SCAN": 3.5}}, {"charge": -2, "net_spin_μB": 0, "structure_in_HSE06": "One Mg lies on a 4-fold site of Ga, with 4 N at 2.01 to 2.05 Å. One Mg lies on a 4-fold site of Ga, with 4 N at 2.00 to 2.06 Å. Those two atoms are 3.16 Å apart.", "relaxation_energy_eV": {"HSE06": 0.64, "DD-r²SCAN": 0.7, "HISS": 0.81, "r²SCAN": 0.25}, "phonon_energy_meV": {"HSE06": 43, "DD-r²SCAN": 44, "HISS": 45, "r²SCAN": 42}, "Huang_Rhys_factor": {"HSE06": 13.0, "DD-r²SCAN": 14.0, "HISS": 16.0, "r²SCAN": 4.1}}], "electron_capture": {"reaction": "Mg_Ga–Mg_Ga(-1) + e⁻ → Mg_Ga–Mg_Ga(-2)", "centre": "repulsive", "energy_released_eV": {"HSE06": 2.33, "DD-r²SCAN": 2.53, "HISS": 2.78, "r²SCAN": 1.86}, "barrier_rests_on_an_extended_curve_in": "r²SCAN", "barrier_on_the_curves_eV": {"r²SCAN": "1.0 to 1.9, by where the extension begins"}, "Marcus's_barrier_eV": {"HSE06": 1.43, "DD-r²SCAN": 1.47, "HISS": 1.37, "r²SCAN": "over 2.5"}, "emitted_light_eV": {"HSE06": 1.69, "DD-r²SCAN": 1.83, "HISS": 1.97, "r²SCAN": 1.61}, "its_width_at_0_K_eV": {"HSE06": 0.45, "DD-r²SCAN": 0.46, "HISS": 0.48, "r²SCAN": 0.33}, "absorbed_light_that_frees_the_carrier_eV": {"HISS": 3.48}, "doubts_on_the_cross_section": "In HSE06 the capture releases over three times its relaxation energy, where one vibration gives far too little, and other routes usually take over. The coupling along the line is very weak, as it is where symmetry forbids it, so other vibrations, or a band just past the edge, may carry the capture.", "direct_multiphonon_cross_section_at_300_K_cm²": {"HSE06": "under 1e-24", "DD-r²SCAN": "under 1e-24", "HISS": "under 1e-24"}, "in_HSE06": {"coupling_eV_per_u½Å": 0.0019, "coupling_taken_at": "Mg_Ga–Mg_Ga(-1)", "Sommerfeld_factor_at_300_K": 0.034}}, "hole_capture": {"reaction": "Mg_Ga–Mg_Ga(-2) + h⁺ → Mg_Ga–Mg_Ga(-1)", "centre": "attractive", "energy_released_eV": {"HSE06": 0.89, "DD-r²SCAN": 1.16, "HISS": 1.28, "r²SCAN": 0.51}, "barrier_rests_on_an_extended_curve_in": "HSE06, DD-r²SCAN, HISS and r²SCAN", "Marcus's_barrier_eV": {"HSE06": 0.05, "DD-r²SCAN": 0.12, "HISS": 0.09, "r²SCAN": 0.09}, "emitted_light_eV": {"HISS": 0.58}, "its_width_at_0_K_eV": {"HISS": 0.42}, "absorbed_light_that_frees_the_carrier_eV": {"HSE06": 1.53, "DD-r²SCAN": 1.86, "HISS": 2.09, "r²SCAN": 0.76}, "doubts_on_the_cross_section": "An attractive centre often captures much faster through its hydrogen-like states.", "direct_multiphonon_cross_section_at_300_K_cm²": {"HSE06": 9.7e-15, "DD-r²SCAN": 1.6e-15, "HISS": 4.6e-15, "r²SCAN": 4.4e-15}, "its_range_among_the_hybrids_in_decades": 0.8, "in_HSE06": {"coupling_eV_per_u½Å": 0.022, "coupling_taken_at": "Mg_Ga–Mg_Ga(-1)", "Sommerfeld_factor_at_300_K": 23.0, "coefficient_at_300_K_cm³_per_s": 9.7e-08, "cross_section_cm²": {"150 K": 1.4e-14, "450 K": 9.3e-15}, "its_activation_energy_near_300_K_eV": -0.01}}, "agreement_between_methods": {"the_level_lies": {"in the gap's lower half": "HSE06, DD-r²SCAN, HISS and r²SCAN"}, "the_lower_barrier_on_the_curves_is": {"the hole's": "HSE06, DD-r²SCAN and HISS"}, "the_electron's_capture_is": {"inverted": "HSE06, DD-r²SCAN, HISS and r²SCAN"}, "the_hole's_capture_is": {"inverted": "HSE06, DD-r²SCAN, HISS and r²SCAN"}, "range_of_λ_among_the_hybrids_as_percent_of_its_mean": 31}, "atoms_in_HSE06": {"orbital_that_takes_the_carrier": "By Löwdin's projections at x = 0.5 and one k-point, which can make like atoms differ, it has 57% on N7 (mostly p) and 7% on N6 (mostly p), and 5% on the half of the atoms that is furthest from the defect.", "bonds_and_near_distances_that_change_most_Å_from_-1_to_-2": ["N7–Mg1 2.144 → 2.010", "N7–Mg2 2.097 → 1.999", "Ga2–N7 1.927 → 1.864", "N7–Ga1 1.927 → 1.865", "N1–Mg1 2.003 → 2.048", "N2–Mg2 2.009 → 2.045"], "columns": "atom | place at x = 0, in Å from the defect's middle | move to x = 1, in Å | moments at x = 0 and 1, in μB | Bader charges likewise", "nearest_atoms": ["Mg1 | 0.81 -0.47 -1.31 | 0.04 -0.02 0.08 | 0.03 0.00 | 1.68 1.68", "Mg2 | -0.81 0.47 1.31 | 0.07 -0.04 0.04 | 0.03 0.00 | 1.68 1.68", "N1 | -0.85 0.49 -1.88 | 0.02 -0.01 -0.01 | 0.00 0.00 | -1.82 -1.81", "N2 | -0.75 2.38 0.69 | 0.00 -0.01 0.01 | 0.00 0.00 | -1.82 -1.80", "N3 | -2.43 -0.54 0.69 | 0.01 0.01 0.01 | 0.00 0.00 | -1.82 -1.80", "N4 | 0.84 -2.41 -1.87 | 0.00 -0.01 -0.03 | 0.03 0.00 | -1.80 -1.80", "N5 | 2.51 0.47 -1.87 | 0.01 0.01 -0.03 | 0.03 0.00 | -1.80 -1.80", "N6 | -0.73 0.42 3.36 | -0.03 0.01 0.05 | 0.06 0.00 | -1.78 -1.80", "N7 | 0.96 -0.55 0.83 | -0.04 0.02 -0.05 | 0.65 0.00 | -1.48 -1.94", "Ga1 | 0.86 -2.40 1.39 | 0.00 0.09 -0.03 | 0.02 0.00 | 1.68 1.67", "Ga2 | 2.50 0.45 1.39 | -0.08 -0.05 -0.03 | 0.02 0.00 | 1.68 1.67"]}, "curves_in_HSE06": {"columns": "x | Q in u½Å | the cell's energy in eV above its own minimum, of Mg_Ga–Mg_Ga(-1) | of Mg_Ga–Mg_Ga(-2). Brackets mark a point that the curve leaves out, as one charge's electrons are changing their state there or before it, and a dash one that wasn't obtained.", "points": ["-2.69 | -4.14 | 2.586 | 5.715", "-1.95 | -3.00 | 1.391 | 3.835", "-1.27 | -1.96 | 0.598 | 2.370", "-0.63 | -0.97 | 0.148 | 1.272", "0.00 | 0.00 | 0.000 | 0.497", "0.25 | 0.38 | 0.022 | 0.284", "0.50 | 0.77 | 0.086 | 0.128", "0.75 | 1.15 | 0.181 | 0.033", "1.00 | 1.54 | (0.289) | 0.000", "1.52 | 2.34 | (0.521) | 0.148", "2.04 | 3.14 | – | 0.612", "2.56 | 3.94 | – | 1.413", "3.09 | 4.75 | – | 2.614"]}, "host_crystal": {"primitive_cell_Å": ["3.1839 0.0000 0.0000", "-1.5920 2.7574 0.0000", "0.0000 0.0000 5.1846"], "supercell_matrix": [[3, -1, 1], [-2, -3, 2], [1, -2, -2]], "nearest_image_Å": 12.6, "means_over_directions_in_r²SCAN": {"optical_permittivity": 5.43, "static_permittivity": 9.95, "mean_longitudinal_optical_phonon_meV": 91}, "masses_of_one_band_and_valley_in_HSE06": {"electron": {"density_of_states": 0.2, "harmonic_mean": 0.2}, "hole": {"density_of_states": 1.4, "harmonic_mean": 0.51}}}, "notes_on_the_results": {"notes_with_values_in_HSE06_unless_they_name_another_method": ["In the search for starts this pair at -2 lay above its separated parts at every Fermi level, so there it isn't bound, and would last only while they can't move."]}, "run_times": ["HSE06 relaxation and search for lower electronic states in our DFT code, 3 runs (156 atoms): 20 to 24 s each on one H100.", "HSE06 in our DFT code: both charges' relaxations, the points of both curves, and the searches for lower electronic states (156 atoms): 191 s on one H100.", "HSE06 relaxation of the perfect supercell, and band edges in the primitive cell, in our DFT code (156 atoms): 19 s on one H200.", "HSE06 electron–phonon couplings with the band edges in our DFT code (156 atoms): 135 s on one H100.", "DD-r²SCAN in our DFT code: both charges' relaxations, the points of both curves, and the searches for lower electronic states (156 atoms): 189 s on one H100.", "DD-r²SCAN relaxation of the perfect supercell, and band edges in the primitive cell, in our DFT code (156 atoms): 17 s on one H200.", "HISS in our DFT code: both charges' relaxations, the points of both curves, and the searches for lower electronic states (156 atoms): 224 s on one H100.", "HISS relaxation of the perfect supercell, and band edges in the primitive cell, in our DFT code (156 atoms): 28 s on one H200.", "r²SCAN in our DFT code: both charges' relaxations, the points of both curves, and the searches for lower electronic states (156 atoms): 717 s on 32 vCPUs (AMD EPYC 9755).", "r²SCAN relaxation of the perfect supercell, and band edges in the primitive cell, in our DFT code (156 atoms): 12 s on one H200."]}